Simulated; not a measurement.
{"reaction": "SiI(NMe2)3 → Si(NMe2)3 + I", "what": "Loss of I from tris(dimethylamino)iodosilane as a radical, in the gas", "ligands": {"NMe2": "dimethylamido"}, "about": "Each species is calculated as one uncharged molecule in vacuum, in its lowest form found, whatever its form in a real solid, liquid or vapour. Molecules are chosen to fill series, and some have never been made.", "series": ["Loss of I from MI(NMe2)3 as a radical, in the gas", "Loss of X from Si(NMe2)3X as a radical, in the gas", "Loss of I from SiIZ3 as a radical, in the gas"], "method": {"program": "The DFT code, in Gaussian basis sets, with all electrons and scalar relativity (X2C).", "structures": "Shapes, conformers and spins were searched with the learned potential OrbMol-v2. The lowest few of each spin were then relaxed in PBE0-D3(BJ), which also gave the harmonic vibrations. That used x2c-TZVPPall on C and H, and the energies' basis on other atoms.", "energies": "Single points on those structures, each with a search for lower electronic states, in x2c-TZVPPall (quadruple zeta from K on) with added diffuse functions, and with no counterpoise correction. Open shells are unrestricted, and so is a singlet where that lowers it. Each species has the spin that is lowest in ωB97M-V, which is the main method. ωB97M(2) is a double hybrid.", "CCSD(T)": "On restricted Hartree–Fock orbitals, in x2c-TZVPPall, plus MP2's change on going to x2c-QZVPPall with added diffuse functions. Hf to Hg instead have cc-pwCVTZ-PP and cc-pwCVQZ-PP, with core potentials. The valence is correlated, with any shells just under it, and the rest is frozen. It isn't extrapolated to a complete basis.", "thermal_terms": "An ideal gas at 1 bar, of rigid rotors with PBE0-D3(BJ)'s unscaled harmonic vibrations. The entropy of modes under about 100 cm⁻¹ is damped by Grimme's formula. Only one conformer counts, so entropies and free energies of floppy molecules are rough. All the methods share these terms, and the spin–orbit shift.", "charges_and_bond_orders": "Intrinsic charges and spin populations come from the DFT code's own form of intrinsic atomic orbitals, and bond orders are Wiberg–Mayer indices in similar orbitals.", "spin_orbit_coupling": "Its shift is that of self-consistent two-component PBE0, in a triple-zeta basis with spin–orbit core potentials on heavy atoms. A light degenerate radical has its first-order lowering instead, and a free F, Cl or Br atom has its hydride's shift plus that lowering (an atom's from the DFT code's built-in PBE atom)."}, "check_against_measurements": "On 36 measured main-group bond enthalpies (nearly all to H, halogens or alkyls, and none of them to Ga or In), ωB97M-V is off by a mean of 10 kJ/mol (3.1%), and passes the marks that were set beforehand. Its changes between like molecules are 18% off, and 40 of the 40 clear ones have the right sign. The other methods' mean errors are PBE0-D3(BJ) 4.7% on 39, r²SCAN-D4 5.4% on 39, ωB97M(2) 3.3%, CCSD(T) 3.3% on 38. Cases that the two ωB97M functionals were probably fitted to don't count for those.", "check_of_the_search": "Of 139 random reactions that were searched again, with 2.5 times the effort and other random starts, 0 of 263 species and 2 of 32 saddles came out over 4 kJ/mol lower. The largest fall in a barrier was 41 kJ/mol (13%). The reaction enthalpies moved by a mean of 0.1 kJ/mol (0.04%). That leaves out 1 whose repeat hadn't ended.", "products_less_reactants": {"enthalpy_at_298_K_kJ_per_mol": {"ωB97M-V": 343.7, "PBE0-D3(BJ)": 337.6, "r²SCAN-D4": 326.9, "ωB97M(2)": 349.8, "CCSD(T)": 346.2}, "agreement": "The 5 values agree on its sign. They span 23 kJ/mol, or 7% of ωB97M-V's.", "its_parts_kJ_per_mol": {"ωB97M-V electronic energy": 381.0, "spin–orbit shift": -32.1, "PBE0-D3(BJ) zero-point energy": -7.2, "heating to 298 K": 2.0}, "PBE0-D3(BJ)_entropy_at_298_K_J_per_mol_K": 148, "ωB97M-V_Gibbs_energy_at_1_bar_kJ_per_mol": {"298 K": 299, "500 K": 269, "700 K": 239}, "D3(BJ)_dispersion's_part_of_PBE0's_value_kJ_per_mol": 19.1}, "the_broken_bond_in_PBE0-D3(BJ)": {"ligand": "I", "distances_Å": {"Si–I": 2.524}, "bond_order": 0.76, "relaxed_force_constant_N_per_m": 125, "ligand's_intrinsic_charge_e": -0.33, "ligand's_Bader_charge_e": -0.67, "electronic_energy_to_part_the_unrelaxed_fragments_kJ_per_mol": 381, "their_relaxation_afterwards_kJ_per_mol": {"the rest": -7, "the ligand": 0}}, "ceilings_on_the_rate": {"method": "A rough ceiling, as no path was searched: the equilibrium constant, times the rate at which the two products would rejoin if every collision of hard spheres 5 Å across did so, and at most kT/h. A barrier to rejoining, a change of spin or the need to line up makes the real rate lower, perhaps by powers of ten. It's the forward rate alone, in the high-pressure limit, so a small molecule at a reactor's pressure can be far slower, and a surface far faster. The rates aren't checked against measurements, and an error of 10 kJ/mol changes one 8-fold at 300 °C. The methods share their entropies, whose error can be tenfold too, and isn't in the spread.", "200 °C": {"log10_of_the_rate_per_s": {"ωB97M-V": -20.5, "PBE0-D3(BJ)": -19.8, "r²SCAN-D4": -18.6, "ωB97M(2)": -21.2, "CCSD(T)": -20.8}, "spread_across_methods_in_powers_of_ten": 2.5, "in_ωB97M-V": {"set_by": "the products' parting", "ΔH_kJ_per_mol": 343, "log10_of_the_prefactor_of_exp(−ΔH/RT)_per_s": 17.4}}, "300 °C": {"log10_of_the_rate_per_s": {"ωB97M-V": -13.9, "PBE0-D3(BJ)": -13.3, "r²SCAN-D4": -12.4, "ωB97M(2)": -14.5, "CCSD(T)": -14.1}, "spread_across_methods_in_powers_of_ten": 2.1, "in_ωB97M-V": {"set_by": "the products' parting", "ΔH_kJ_per_mol": 343, "log10_of_the_prefactor_of_exp(−ΔH/RT)_per_s": 17.4}}, "400 °C": {"log10_of_the_rate_per_s": {"ωB97M-V": -9.3, "PBE0-D3(BJ)": -8.8, "r²SCAN-D4": -8.0, "ωB97M(2)": -9.7, "CCSD(T)": -9.5}, "spread_across_methods_in_powers_of_ten": 1.8, "in_ωB97M-V": {"set_by": "the products' parting", "ΔH_kJ_per_mol": 343, "log10_of_the_prefactor_of_exp(−ΔH/RT)_per_s": 17.3}}}, "species": [{"species": "SiI(NMe2)3", "name": "tris(dimethylamino)iodosilane", "formula": "C6H18IN3Si", "spin": "singlet", "starts_relaxed": {"by the learned potential": 32, "by DFT, until clearly higher": 2}, "in_PBE0-D3(BJ)": {"bonds_to_the_centre": [{"ligand": "I", "count": 1, "distances_Å": {"Si–I": 2.524}, "bond_order": 0.76, "relaxed_force_constant_N_per_m": 125, "ligand's_intrinsic_charge_e": -0.33}, {"ligand": "NMe2", "count": 3, "distances_Å": {"Si–N": 1.702}, "bond_order": 0.86, "relaxed_force_constant_N_per_m": 428, "ligand's_intrinsic_charge_e": -0.32}], "angles_degrees": {"I–Si–N": [107], "N–Si–N": [111, 112]}, "centre's_charge_e": {"intrinsic": 1.29, "Bader": 2.97}, "dipole_moment_D": 3.02, "highest_filled_level_eV": -6.42, "orbital_gap_eV": 6.1, "zero_point_energy_kJ_per_mol": 657.3, "entropy_at_298_K_J_per_mol_K": 542, "strongest_harmonic_infrared_bands_[cm⁻¹,km/mol]": [[1030, 441], [1242, 136], [1340, 179], [2993, 365], [3036, 214]], "atoms_Å": "Si 0.000 0.000 0.000; I 1.255 1.968 -0.960; C -0.029 1.306 2.409; N -0.756 0.536 1.427; C -2.187 0.588 1.596; H 1.046 1.237 2.238; H -0.236 0.935 3.420; H -0.300 2.369 2.374; H -2.570 1.614 1.525; H -2.679 -0.017 0.837; H -2.472 0.196 2.580; C -1.948 0.443 -1.889; N -1.121 -0.500 -1.176; C -1.208 -1.847 -1.681; H -3.006 0.160 -1.827; H -1.674 0.495 -2.950; H -1.840 1.445 -1.473; H -0.570 -2.511 -1.100; H -2.238 -2.221 -1.616; H -0.902 -1.904 -2.734; C 1.431 -1.722 1.642; N 1.139 -1.221 0.323; C 2.117 -1.594 -0.671; H 1.490 -2.817 1.632; H 2.390 -1.344 2.021; H 0.646 -1.433 2.339; H 1.845 -1.196 -1.649; H 3.114 -1.210 -0.424; H 2.185 -2.685 -0.756"}}, {"species": "Si(NMe2)3", "name": "tris(dimethylamido)silicon", "formula": "C6H18N3Si", "spin": "doublet", "⟨S²⟩_in_ωB97M-V": 0.752, "starts_relaxed": {"by the learned potential": 32, "by DFT, until clearly higher": 1}, "in_PBE0-D3(BJ)": {"bonds_to_the_centre": [{"ligand": "NMe2", "count": 3, "distances_Å": {"Si–N": 1.728}, "bond_order": 0.89, "relaxed_force_constant_N_per_m": 370, "ligand's_intrinsic_charge_e": -0.33}], "angles_degrees": {"N–Si–N": [108, 110]}, "centre's_charge_e": {"intrinsic": 1.02, "Bader": 2.32}, "centre's_intrinsic_spin_population": 0.68, "dipole_moment_D": 0.96, "highest_filled_level_eV": -4.45, "orbital_gap_eV": 3.3, "zero_point_energy_kJ_per_mol": 650.1, "entropy_at_298_K_J_per_mol_K": 510, "strongest_harmonic_infrared_bands_[cm⁻¹,km/mol]": [[1016, 439], [1243, 182], [1325, 171], [2982, 630], [3016, 274]], "atoms_Å": "Si 0.000 0.000 0.000; C -2.294 -1.256 -1.024; N -1.234 -1.208 -0.052; C -1.082 -2.426 0.703; H -3.261 -1.434 -0.537; H -2.355 -0.309 -1.560; H -2.146 -2.060 -1.758; H -0.238 -2.343 1.391; H -0.901 -3.293 0.054; H -1.980 -2.638 1.297; C 0.064 0.941 -2.590; N -0.280 1.191 -1.214; C -0.769 2.521 -0.964; H -0.813 1.019 -3.247; H 0.477 -0.064 -2.700; H 0.816 1.653 -2.955; H -0.973 2.652 0.098; H -1.700 2.715 -1.516; H -0.042 3.284 -1.272; C 1.098 1.516 2.009; N -0.021 0.727 1.562; C -1.047 0.552 2.556; H 1.855 1.578 1.225; H 1.572 1.080 2.899; H 0.791 2.539 2.265; H -0.662 0.051 3.454; H -1.862 -0.047 2.151; H -1.459 1.520 2.874"}}, {"species": "I", "name": "iodine atom", "formula": "I", "smiles": "[I]", "spin": "doublet", "⟨S²⟩_in_ωB97M-V": 0.753}], "run_times": ["search over shapes, conformers and spins, with the learned potential OrbMol-v2, 2 runs (28 to 29 atoms): 108 to 180 s each on 4 vCPUs (AMD EPYC).", "PBE0-D3(BJ) relaxations and vibrations, in the DFT code, 2 runs (28 to 29 atoms): 95 to 406 s each on 16 vCPUs (AMD EPYC).", "single points in four functionals, with PBE0's charges and bond orders, in the DFT code, 2 runs (28 to 29 atoms): 55 to 182 s each on 16 vCPUs (AMD EPYC).", "PBE0-D3(BJ) relaxations and vibrations, in the DFT code (1 atoms): 6 s on 4 vCPUs (AMD EPYC).", "single points in four functionals, with PBE0's charges and bond orders, in the DFT code (1 atoms): 7 s on 4 vCPUs (AMD EPYC).", "PBE0 single points without and with spin–orbit coupling, in the DFT code, 2 runs (28 to 29 atoms): 46 to 226 s each on 8 vCPUs (AMD EPYC).", "CCSD(T) in a triple-zeta basis, and MP2 in a quadruple-zeta one, in the DFT code, 2 runs (28 to 29 atoms): 58 to 60 s each on one H200.", "PBE0 single points without and with spin–orbit coupling, in the DFT code (1 atoms): 4 s on 4 vCPUs (AMD EPYC).", "CCSD(T) in a triple-zeta basis, and MP2 in a quadruple-zeta one, in the DFT code (1 atoms): 5 s on 4 vCPUs (AMD EPYC).", "PBE0-D3(BJ) single points of the two unrelaxed fragments, in the DFT code (28 atoms): 12 s on 8 vCPUs (AMD EPYC)."]}